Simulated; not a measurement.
{"formula": "Sc5Co4Si10", "space_group": "P4/mbm", "property": "orbital make-up of the electronic states", "method": {"name": "r²SCAN, with Löwdin's projections of the states", "program": "our DFT code", "known_error": "In our tests on 61 crystals, our DFT code and VASP agreed within 0.05 eV on a centre and 1 point on a share nine times in ten, but another choice of orbitals often changes a share by 10 to 60% of itself, and typically moves a centre by 0.1 eV, or by 0.3 for an early metal's d and 0.7 for a metal's p."}, "notes": ["Our DFT code projects the states on free atoms' orbitals, made orthogonal by Löwdin's method, and our own script averages over energy, so counts and shares are approximate.", "A shell's centre is the mean energy of the middle 80% of its filled states, over all its element's atoms, and its marks are the means around their 10% and 90% points. Its count includes its share of the bonds, so a formally empty shell has one too.", "Energies are from the Fermi level, and states are counted down to −12 eV, or −17 for Sc 3d and Si 3p. A shell may have gaps between its marks, so its centre is a mean and needn't be a level. Weight in a distant band can pull a mark far out, and the centre too.", "Densities of states are of both spins, and are converged to about 5%, except beside narrow peaks and in dips. Those at the Fermi level are averaged over about 0.1 eV, so beside a steep edge they take in its tail.", "The rest of the states lies in shells that aren't named, such as most elements' outer s, or in no orbital, as between the atoms. Most metals' empty p shells aren't projected on, so their neighbours' counts and shares take in part of that weight.", "The d shell of Sc is wide enough to take in part of the neighbours' states, so its weight in the filled states and at the Fermi level can be too high.", "The remaining notes are on the crystal's structure and ground state.", "r²SCAN puts the magnetic metals Cr, Fe and Co too low in energy beside many of their compounds, so one that has been made can seem unstable, most of all where that element is among its competing phases."], "structure": {"cell": {"a": 11.944, "c": 3.917}, "sites": [["Sc", "2a", 0, 0, 0], ["Sc", "4h", 0.1114, 0.6114, 0.5], ["Sc", "4h", 0.3233, 0.8233, 0.5], ["Co", "8i", 0.0251, 0.2455, 0], ["Si", "4g", 0.4314, 0.9314, 0], ["Si", "8i", 0.1558, 0.8015, 0], ["Si", "8j", 0.0009, 0.1652, 0.5]], "relaxed_in": "r²SCAN", "starting_structure": "a measured one from the Crystallography Open Database"}, "values": {"filled_shells": {"Sc 3d": {"electrons_per_atom": 2.0, "centre_eV": -2.4, "lower_mark_eV": -7.2, "upper_mark_eV": -0.4}, "Co 3d": {"electrons_per_atom": 8.1, "centre_eV": -2.2, "lower_mark_eV": -4.0, "upper_mark_eV": -0.8}, "Si 3p": {"electrons_per_atom": 2.9, "centre_eV": -3.78, "lower_mark_eV": -8.0, "upper_mark_eV": -1.1}}, "states_at_the_fermi_level_per_eV_per_atom": 0.44, "mean_states_per_eV_per_atom_in_ranges_from_the_fermi_level": {"−1.5 to 0 eV": 0.65, "−0.3 to 0 eV": 0.46, "0 to 0.3 eV": 0.41, "0 to 1.5 eV": 0.36}, "shares_at_the_fermi_level_percent": {"Sc 3d": 35, "Co 3d": 29, "Si 3p": 25, "the rest": 11}, "states_at_the_fermi_level_per_eV_per_atom_of_its_element": {"Sc 3d": 0.58, "Co 3d": 0.6, "Si 3p": 0.2}}, "ground_state": {"method": "r²SCAN", "program": "our DFT code", "energy_above_hull_meV_per_atom": 11, "magnetic_order": "none"}, "notes_on_the_results": {"notes": ["Within 1.5 eV of the Fermi level the density of states, per eV and atom and averaged over about 0.1 eV, is highest (0.97) at −1.40 eV. Within 1.5 eV of the Fermi level it is lowest (0.22) at +0.50 eV."]}, "run_times": {"this_property": ["Our DFT code, r²SCAN single point with density of states (38 atoms, 81 k-points, 612-point k-mesh for the density of states): 2.7 min on 16 vCPUs (AMD EPYC)."]}}